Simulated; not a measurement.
{"formula": "Au4Ga3Sb3", "space_group": "P3m1", "property": "orbital make-up of the electronic states", "method": {"name": "r²SCAN, with Löwdin's projections of the states", "program": "our DFT code", "known_error": "In our tests on 61 crystals, our DFT code and VASP agreed within 0.05 eV on a centre and 1 point on a share nine times in ten, but another choice of orbitals often changes a share by 10 to 60% of itself, and typically moves a centre by 0.1 eV, or by 0.3 for an early metal's d and 0.7 for a metal's p."}, "notes": ["Our DFT code projects the states on free atoms' orbitals, made orthogonal by Löwdin's method, and our own script averages over energy, so counts and shares are approximate.", "A shell's centre is the mean energy of the middle 80% of its filled states, over all its element's atoms, and its marks are the means around their 10% and 90% points. Its count includes its share of the bonds, so a formally empty shell has one too.", "Energies are from the Fermi level, and states are counted down to −12 eV, or −17 for Ga 4s, Ga 4p, Sb 5s and Sb 5p. A shell may have gaps between its marks, so its centre is a mean and needn't be a level. Weight in a distant band can pull a mark far out, and the centre too.", "Densities of states are of both spins, and are converged to about 5%, except beside narrow peaks and in dips. Those at the Fermi level are averaged over about 0.1 eV, so beside a steep edge they take in its tail.", "The rest of the states lies in shells that aren't named, such as most elements' outer s, or in no orbital, as between the atoms. Most metals' empty p shells aren't projected on, so their neighbours' counts and shares take in part of that weight.", "These states are calculated without spin–orbit coupling, which would split Au 5d and Sb 5p."], "values": {"filled_shells": {"Au 5d": {"electrons_per_atom": 9.6, "centre_eV": -5.39, "lower_mark_eV": -6.7, "upper_mark_eV": -3.8}, "Ga 4s": {"electrons_per_atom": 1.4, "centre_eV": -6.05, "lower_mark_eV": -9.2, "upper_mark_eV": -1.2}, "Ga 4p": {"electrons_per_atom": 2.0, "centre_eV": -4.13, "lower_mark_eV": null, "upper_mark_eV": -0.8}, "Sb 5s": {"electrons_per_atom": 1.8, "centre_eV": -9.3, "lower_mark_eV": -11.4, "upper_mark_eV": -2.7}, "Sb 5p": {"electrons_per_atom": 3.3, "centre_eV": -3.65, "lower_mark_eV": -7.1, "upper_mark_eV": -0.7}}, "states_at_the_fermi_level_per_eV_per_atom": 0.34, "mean_states_per_eV_per_atom_in_ranges_from_the_fermi_level": {"−1.5 to 0 eV": 0.38, "−0.3 to 0 eV": 0.33, "0 to 0.3 eV": 0.34, "0 to 1.5 eV": 0.38}, "shares_at_the_fermi_level_percent": {"Sb 5p": 41, "Ga 4p": 21, "Au 5d": 13, "Ga 4s": 11, "Sb 5s": 5, "the rest": 10}, "states_at_the_fermi_level_per_eV_per_atom_of_its_element": {"Au 5d": 0.11, "Ga 4s": 0.13, "Ga 4p": 0.24, "Sb 5s": 0.052, "Sb 5p": 0.47}}, "structure": {"cell": {"a": 4.406, "c": 13.159}, "sites": [["Au", "1a", 0, 0, 0], ["Au", "1a", 0, 0, 0.228], ["Au", "1b", "1/3", "2/3", 0.486], ["Au", "1b", "1/3", "2/3", 0.7094], ["Ga", "1a", 0, 0, 0.4243], ["Ga", "1a", 0, 0, 0.7761], ["Ga", "1b", "1/3", "2/3", 0.2895], ["Sb", "1b", "1/3", "2/3", 0.9177], ["Sb", "1c", "2/3", "1/3", 0.1247], ["Sb", "1c", "2/3", "1/3", 0.5913]], "relaxed_in": "r²SCAN", "starting_structure": "a calculated one, made by putting other elements into a structure from the Materials Project or the Crystallography Open Database and relaxing it with the learned potential PET-OMat"}, "ground_state": {"method": "r²SCAN", "program": "our DFT code", "energy_above_hull_meV_per_atom": 84, "magnetic_order": "none"}, "notes_on_the_results": {"notes": ["Part of Ga 4p lies far down, among the s bands, which pull its lower mark down to −9.4 eV, so that isn't given as a value.", "Within 1.5 eV of the Fermi level the density of states, per eV and atom and averaged over about 0.1 eV, is highest (0.47) at −1.25 eV. Within 1.5 eV of the Fermi level it is lowest (0.31) at +0.85 eV."]}, "run_times": {"this_property": ["Our DFT code, r²SCAN single point with density of states (10 atoms, 243 k-points, 1,445-point k-mesh for the density of states): 30 s on 16 vCPUs (AMD EPYC)."]}}